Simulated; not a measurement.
{"material": "amorphous Hf₂Nb₂O₉ on GaN", "family": "amorphous insulators on GaN and silicon carbide", "design": {"channel": "GaN", "host": "Hf", "guest": "Nb", "share": 0.5, "nitrogen": 0}, "what": "one cell of amorphous Hf₂Nb₂O₉", "formula": "Hf16Nb16O72", "method": "Quenched from the melt with the learned potential PET-MAD, which also gave the vibrations, and relaxed with its cell in r²SCAN (our DFT code). The gap with vibrations is from one snapshot, so its difference from the gap at rest is noisy. A gap is at Γ. It passes over one filled level for every 20 anions, and up to as many empty ones that are spread over fewer than ten atoms. Our DFT code is version 0.2.0, and VASP is version 6.6.1, in our patched build r10. PET-MAD gives forces in two ways, as the gradient of its energy and by a quicker direct prediction, which needn't agree with it. This cell was quenched with the gradient, and the glasses in the method's own check against measurements with the direct forces. The optical permittivity is from r²SCAN in VASP.", "check_against_measurements": {"summary": "Barriers for holes were compared with 18 photoemission values from three groups, mostly of simple oxides on GaN. A change of insulator within one group's values was 0.63 eV off, against 1.03 eV for predicting no change, but among the metal oxides alone it was hardly better than predicting no change. Barriers for electrons failed the same check (1.6 eV off, no better than no change), and oxynitrides, the interface's own dipole and the other properties are unchecked.", "properties": {"barrier for holes": {"bar": "missed, with an error in a change of 0.63 eV, where 0.5 was allowed and predicting no change gives 1.03", "least_change_taken_as_resolved": "0.65 eV"}}, "failed": {"barrier for electrons": "an error in a change of 1.63 eV, against a bar of 0.50 and 1.60 for predicting no change"}}, "known_limit": "Against 12 measured cases on GaN and SiC, ten of this method's conduction edges were within about 0.8 eV, as often high as low. MgO's was about 3 eV too low, and that of an oxide of Al and Ti 1.5 eV too high. So a change in the barrier for electrons between insulators was no better than predicting none.", "caveats": ["By our own rule, a cell is partly crystallised if its cations' strongest Bragg peak is over half a perfect crystal's. Glassy ones have 0.15 to 0.4 of it, and some lie between.", "The hybrid's gaps of these glasses can miss those of real films by about 2 eV either way. Silica's is 9.9 eV against a measured 8.9 (Afanas'ev and Stesmans, 2000), and MgO's barriers on GaN are 2.3 eV for holes and 0.1 for electrons, against a measured 1.2 and 2.8 (Supardan and colleagues, 2019)."], "quench_ps": 13.8, "partly_crystallised": false, "density_g_cm3": 6.019, "optical_permittivity_zz": 4.186, "gap_ev": {"r2scan": 3.732, "hse06": 4.788, "dielectric_dependent_pbe0": 5.451, "dielectric_dependent_pbe0_with_vibrations": 5.223}, "cations": {"Hf": {"anions_around": 5.938, "median_bond_angstrom": 2.091}, "Nb": {"anions_around": 5.562, "median_bond_angstrom": 1.977}}, "largest_force_left_ev_angstrom": 0.025, "structure_from_learned_potential": {"lattice_angstrom": [[11.521, 0.0, 0.0], [0.0, 11.521, 0.0], [0.0, 0.0, 11.521]], "sites_fractional": [["O", 0.897, 0.3708, 0.4645], ["O", 0.2485, 0.9665, 0.3192], ["Nb", 0.4739, 0.751, 0.5672], ["O", 0.1973, 0.5287, 0.4836], ["Hf", 0.0443, 0.1762, 0.4967], ["O", 0.4772, 0.0545, 0.091], ["O", 0.8316, 0.6828, 0.6757], ["O", 0.4234, 0.7873, 0.7138], ["O", 0.2453, 0.83, 0.8764], ["O", 0.6859, 0.7792, 0.306], ["O", 0.2979, 0.3945, 0.3212], ["O", 0.4996, 0.0243, 0.7109], ["Nb", 0.361, 0.4227, 0.1626], ["O", 0.3006, 0.81, 0.1068], ["O", 0.0092, 0.8116, 0.6506], ["Nb", 0.9768, 0.7057, 0.7667], ["Hf", 0.37, 0.2582, 0.4113], ["O", 0.9224, 0.1715, 0.654], ["Nb", 0.5431, 0.1446, 0.6276], ["O", 0.5311, 0.6487, 0.416], ["Nb", 0.0585, 0.5077, 0.0904], ["O", 0.8734, 0.1394, 0.4505], ["Hf", 0.7806, 0.6168, 0.0149], ["Hf", 0.7967, 0.2718, 0.5688], ["O", 0.5022, 0.8955, 0.8925], ["Nb", 0.649, 0.5993, 0.2998], ["O", 0.7619, 0.4323, 0.6672], ["O", 0.322, 0.2865, 0.0833], ["O", 0.4038, 0.5924, 0.5832], ["O", 0.2285, 0.1753, 0.4638], ["O", 0.4779, 0.5072, 0.2597], ["O", 0.0454, 0.4836, 0.2798], ["O", 0.0973, 0.6023, 0.9669], ["Hf", 0.8692, 0.4347, 0.3106], ["O", 0.0637, 0.5759, 0.7094], ["O", 0.4715, 0.2416, 0.277], ["Nb", 0.1492, 0.4661, 0.624], ["Hf", 0.8721, 0.1042, 0.2765], ["O", 0.9854, 0.9541, 0.3178], ["O", 0.5966, 0.8637, 0.5422], ["O", 0.092, 0.6809, 0.1754], ["Hf", 0.1562, 0.7714, 0.0186], ["Hf", 0.3853, 0.5404, 0.4087], ["O", 0.6634, 0.7015, 0.8874], ["Hf", 0.9084, 0.932, 0.0239], ["O", 0.8645, 0.5962, 0.8549], ["O", 0.812, 0.7845, 0.034], ["Hf", 0.4379, 0.4401, 0.6735], ["O", 0.8946, 0.5295, 0.1182], ["O", 0.7765, 0.9309, 0.7054], ["O", 0.2772, 0.973, 0.6673], ["O", 0.3622, 0.838, 0.4925], ["Nb", 0.6428, 0.8529, 0.9485], ["Nb", 0.5847, 0.3767, 0.9839], ["O", 0.7101, 0.4698, 0.9253], ["O", 0.6318, 0.6706, 0.6455], ["O", 0.091, 0.3246, 0.5886], ["O", 0.8045, 0.9721, 0.1656], ["O", 0.6565, 0.605, 0.1399], ["Nb", 0.6519, 0.9181, 0.2448], ["O", 0.8239, 0.2718, 0.2474], ["O", 0.5577, 0.4933, 0.7777], ["O", 0.0658, 0.7285, 0.4221], ["Nb", 0.3844, 0.1495, 0.0069], ["Hf", 0.6425, 0.2564, 0.2972], ["O", 0.4637, 0.2664, 0.6893], ["O", 0.2584, 0.0678, 0.1175], ["O", 0.0699, 0.9022, 0.0953], ["O", 0.8065, 0.5957, 0.3432], ["O", 0.7474, 0.9779, 0.9226], ["Nb", 0.717, 0.5581, 0.7536], ["O", 0.0512, 0.1677, 0.3172], ["Hf", 0.8339, 0.0887, 0.7828], ["Hf", 0.3693, 0.9415, 0.1856], ["O", 0.2735, 0.4378, 0.7211], ["Hf", 0.1147, 0.0337, 0.2178], ["O", 0.6978, 0.1717, 0.6934], ["Hf", 0.2859, 0.0012, 0.4974], ["O", 0.4998, 0.9366, 0.2999], ["O", 0.1151, 0.2184, 0.8754], ["O", 0.0022, 0.7986, 0.8998], ["Nb", 0.9958, 0.2077, 0.9647], ["O", 0.2323, 0.5062, 0.1288], ["O", 0.6906, 0.0844, 0.3042], ["Nb", 0.3542, 0.9181, 0.7976], ["O", 0.8548, 0.233, 0.8865], ["O", 0.8293, 0.8445, 0.48], ["O", 0.979, 0.1059, 0.1116], ["O", 0.6452, 0.2408, 0.4831], ["O", 0.3302, 0.0657, 0.8833], ["O", 0.5004, 0.2462, 0.9266], ["O", 0.9622, 0.0388, 0.8932], ["Hf", 0.9969, 0.8741, 0.4758], ["O", 0.4633, 0.4687, 0.0308], ["O", 0.6825, 0.4286, 0.3276], ["Nb", 0.738, 0.8131, 0.6076], ["O", 0.0368, 0.3546, 0.0503], ["O", 0.2876, 0.6557, 0.3204], ["O", 0.0987, 0.0095, 0.5223], ["O", 0.4362, 0.1059, 0.4944], ["O", 0.6319, 0.3135, 0.1181], ["O", 0.4352, 0.3899, 0.5014], ["Nb", 0.1321, 0.6246, 0.3219], ["O", 0.5901, 0.8567, 0.1035]]}, "structure_after_r2scan": {"lattice_angstrom": [[11.52, -0.675, 0.149], [-0.675, 11.442, 0.101], [0.149, 0.101, 11.542]], "sites_fractional": [["O", 0.8709, 0.4283, 0.4568], ["O", 0.2818, 0.0462, 0.3374], ["Nb", 0.4788, 0.7257, 0.5847], ["O", 0.1949, 0.4774, 0.5055], ["Hf", 0.036, 0.1217, 0.5061], ["O", 0.4529, 0.1118, 0.041], ["O", 0.848, 0.6845, 0.6901], ["O", 0.4305, 0.7746, 0.7238], ["O", 0.2887, 0.8225, 0.9047], ["O", 0.6542, 0.7893, 0.3143], ["O", 0.2987, 0.3717, 0.3127], ["O", 0.5128, 0.0152, 0.697], ["Nb", 0.3472, 0.4511, 0.1627], ["O", 0.2703, 0.8983, 0.1436], ["O", 0.068, 0.764, 0.6594], ["Nb", 0.0038, 0.677, 0.7892], ["Hf", 0.3452, 0.2289, 0.4074], ["O", 0.9559, 0.0484, 0.6479], ["Nb", 0.5709, 0.1469, 0.6117], ["O", 0.5227, 0.6269, 0.4381], ["Nb", 0.0484, 0.5263, 0.0742], ["O", 0.8813, 0.1744, 0.4412], ["Hf", 0.7693, 0.6321, 0.0177], ["Hf", 0.8152, 0.2938, 0.5539], ["O", 0.5256, 0.9113, 0.8875], ["Nb", 0.6306, 0.6132, 0.3033], ["O", 0.7597, 0.4295, 0.6808], ["O", 0.3742, 0.3189, 0.0869], ["O", 0.3982, 0.5615, 0.6092], ["O", 0.1962, 0.2018, 0.4959], ["O", 0.4607, 0.5289, 0.2639], ["O", 0.0321, 0.5066, 0.261], ["O", 0.0957, 0.6189, 0.9422], ["Hf", 0.851, 0.4738, 0.2995], ["O", 0.0594, 0.5317, 0.7223], ["O", 0.4658, 0.201, 0.2754], ["Nb", 0.1179, 0.4153, 0.6344], ["Hf", 0.8695, 0.1413, 0.2673], ["O", 0.1074, 0.8256, 0.3335], ["O", 0.6154, 0.8432, 0.5528], ["O", 0.1079, 0.6921, 0.1481], ["Hf", 0.1559, 0.8053, 0.016], ["Hf", 0.3662, 0.5128, 0.4299], ["O", 0.6653, 0.707, 0.8835], ["Hf", 0.901, 0.9663, 0.0419], ["O", 0.8649, 0.5911, 0.8675], ["O", 0.8184, 0.8064, 0.0163], ["Hf", 0.4151, 0.3988, 0.6927], ["O", 0.8863, 0.5558, 0.1141], ["O", 0.7544, 0.904, 0.7534], ["O", 0.286, 0.9394, 0.6717], ["O", 0.3737, 0.8088, 0.4985], ["Nb", 0.6643, 0.8657, 0.9225], ["Nb", 0.5259, 0.4097, 0.9643], ["O", 0.6861, 0.486, 0.9316], ["O", 0.6399, 0.6539, 0.6506], ["O", 0.001, 0.2895, 0.5974], ["O", 0.8273, 0.9683, 0.2071], ["O", 0.6487, 0.6285, 0.1423], ["Nb", 0.6497, 0.9264, 0.235], ["O", 0.8211, 0.3045, 0.2369], ["O", 0.5428, 0.4826, 0.7887], ["O", 0.0333, 0.6454, 0.451], ["Nb", 0.3218, 0.1768, 0.9771], ["Hf", 0.6317, 0.2737, 0.2399], ["O", 0.515, 0.2648, 0.6848], ["O", 0.2384, 0.1147, 0.1214], ["O", 0.0539, 0.9201, 0.0954], ["O", 0.7873, 0.6241, 0.3428], ["O", 0.7664, 0.0156, 0.9368], ["Nb", 0.7176, 0.55, 0.7632], ["O", 0.0276, 0.0775, 0.3234], ["Hf", 0.8542, 0.0798, 0.7764], ["Hf", 0.3928, 0.0373, 0.1877], ["O", 0.2406, 0.3679, 0.7163], ["Hf", 0.1383, 0.9822, 0.2378], ["O", 0.736, 0.1585, 0.6768], ["Hf", 0.3061, 0.9609, 0.5041], ["O", 0.4987, 0.9527, 0.2816], ["O", 0.1717, 0.2374, 0.9306], ["O", 0.032, 0.8058, 0.8866], ["Nb", 0.0132, 0.2215, 0.9546], ["O", 0.2083, 0.4957, 0.1121], ["O", 0.689, 0.1076, 0.2594], ["Nb", 0.3789, 0.9223, 0.7984], ["O", 0.9176, 0.2457, 0.8317], ["O", 0.8598, 0.848, 0.5085], ["O", 0.947, 0.1471, 0.0999], ["O", 0.6602, 0.2365, 0.4815], ["O", 0.3177, 0.0621, 0.8657], ["O", 0.4109, 0.3109, 0.8753], ["O", 0.9858, 0.055, 0.9014], ["Hf", 0.0219, 0.8095, 0.5045], ["O", 0.4542, 0.5264, 0.0301], ["O", 0.6612, 0.4375, 0.3019], ["Nb", 0.7487, 0.8011, 0.6268], ["O", 0.005, 0.3767, 0.0227], ["O", 0.2716, 0.6256, 0.3349], ["O", 0.1262, 0.964, 0.5071], ["O", 0.4262, 0.1064, 0.5096], ["O", 0.6024, 0.3263, 0.0801], ["O", 0.4116, 0.3612, 0.511], ["Nb", 0.1215, 0.6513, 0.3138], ["O", 0.6177, 0.8806, 0.0872]]}, "run_times": ["r²SCAN and HSE06 on the channel's crystal in our DFT code (4 atoms): 11 s on 16 vCPUs (Intel Xeon).", "melt and quench of the insulator on the channel with PET-MAD, 10 runs (281 atoms): 867 to 1,239 s each on 16 vCPUs (AMD EPYC, Intel Xeon).", "r²SCAN relaxation of the stack in our DFT code, 10 runs (371 atoms): 460 to 1,117 s each on 16 vCPUs (AMD EPYC, Intel Xeon).", "melt, quench and vibrations of the glass with PET-MAD, on its energy's gradient, 6 runs (104 atoms): 3,554 to 3,708 s each on 4 vCPUs (AMD EPYC).", "r²SCAN relaxation of the glass in our DFT code, 6 runs (104 atoms): 164 to 990 s each on 16 vCPUs (AMD EPYC, Intel Xeon).", "levels of the glass in our DFT code, once with HSE06 and twice with dielectric-dependent PBE0, 6 runs (104 atoms): 339 to 436 s each on 16 vCPUs (AMD EPYC)."]}